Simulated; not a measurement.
{"formula": "Gd4FeO4Se4", "space_group": "C2/m", "property": "Mössbauer parameters", "of": {"nucleus": "155Gd"}, "method": {"name": "r²SCAN", "program": "dft", "known_error": "In our tests its isomer shifts missed 17 measured ones by 0.02 mm/s on average, of a range of 0.7."}, "notes": ["The parameters are for atoms at rest. Velocities are for the γ ray of 86.5 keV. The coupling is eQVzz, for the ground level's tabulated quadrupole moment Q of +1270 mb (Stone, IAEA, INDC(NDS)-0833, 2021). A site's number counts its element's sites in the structure's order.", "The isomer shift is against a source in SmPd₃, from the density at the nucleus by a straight line that is fitted to the measured shifts of 17 sites. Thirteen of those sites are in closely related silicides, and none is in an oxide. In our tests on three metals, Vzz was 0.4 to 1.6 times the measured one.", "Spin–orbit coupling is left out, which can move the gradients at and beside Gd. In our tests it moved some heavy elements' by next to nothing, and Bi's in Bi₂Se₃ by over half.", "The gradients are those of the magnetic state, whose order, uneven filling of the orbitals or slight distortion can give a site a gradient or an asymmetry that the structure's symmetry forbids.", "The remaining notes are on the crystal's structure and ground state.", "Without a U, r²SCAN can turn an insulating sulfide or selenide with moments into a metal, as r²SCAN did GaV₄S₈ in our tests, though most such metals had no gap in HSE06 either.", "r²SCAN can give a metal moments that are too large, or that the real one lacks, and can choose the wrong order."], "caution": "The crystal's structure or ground state is in some doubt; see the notes after the results.", "values": {"sites": {"Gd1": {"isomer_shift_mm_per_s": 0.53, "quadrupole_coupling_mm_per_s": 4.88, "Vzz_1e21_V_per_m2": 11.1, "asymmetry": 0.22, "Vzz_axis": "at 64° to its shortest bond (to O)"}, "Gd2": {"isomer_shift_mm_per_s": 0.53, "quadrupole_coupling_mm_per_s": 9.38, "Vzz_1e21_V_per_m2": 21.3, "asymmetry": 0.16, "Vzz_axis": "at 74° to its shortest bond (to O)"}}, "mean_isomer_shift_mm_per_s": 0.53}, "structure": {"cell": {"a": 15.675, "b": 3.828, "c": 9.905, "beta": 120.04}, "sites": [["Gd", "4i", 0.2186, 0, 0.327], ["Gd", "4i", 0.4816, 0, 0.6855], ["Fe", "2a", 0, 0, 0], ["O", "4i", 0.0469, 0, 0.2211], ["O", "4i", 0.319, 0, 0.5891], ["Se", "4i", 0.1146, 0, 0.6336], ["Se", "4i", 0.3742, 0, 0.9661]], "relaxed_in": "r²SCAN", "starting_structure": "a calculated one from the Open Quantum Materials Database"}, "ground_state": {"method": "r²SCAN", "program": "dft", "energy_above_hull_meV_per_atom": 86, "magnetic_order": "antiferromagnetic"}, "notes_on_the_results": {"notes": ["No hyperfine field is given, since in our tests at Eu and Gd its contact part was 3 to 8 times the whole measured field.", "The remaining notes are on the crystal's structure and ground state.", "Started from a learned potential's guess instead, DFT relaxes the crystal into another form, with space group C2/m and 18.58 Å³ per atom, which is 8 meV per atom lower, and which the energy above the hull doesn't count.", "In its magnetic order, a distortion shifts atoms by up to 0.03 Å, which is averaged out in the structure that is given.", "The ground state's Fermi level lies about 0.4 eV below a gap of about 0.3 eV, with 2 holes between them for every 26 atoms."]}, "run_times": {"this_property": ["r²SCAN single point with electric field gradients, 2 runs (26 atoms, spin-polarised): 4.6 min (120 k-points) and 6.5 min (210 k-points) on 16 vCPUs (Intel Xeon)."]}}